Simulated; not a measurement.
{"formula": "BaTi4O9", "space_group": "Pmmn", "property": "Seebeck coefficient against doping and temperature", "of": {"carriers": "holes"}, "method": {"name": "Boltzmann equation at a constant relaxation time, on HSE06's bands with spin–orbit coupling, as our own script fitted them to its levels and r²SCAN's", "program": "The DFT code and BoltzTraP2 26.3.1", "known_error": "In our only tests with gaps over 1 eV in r²SCAN, on three oxides and TiCoSb, whose gaps reach 2.2 eV, it fell short of all 14 measured coefficients, typically by a third. Our checks add no k-points between the lines that a note describes, so a value can occasionally be off by several times what they show, above all where many bands cross near an edge, as in a supercell."}, "notes": ["Each mass is that of one parabolic band with as many holes and the same conductivity or Seebeck coefficient.", "The values without an axis are for grains of all orientations side by side.", "While one sign of carrier conducts, the coefficient depends on how the relaxation time changes with energy, and not on its length. The second set of values has scattering in proportion to the density of states, which in doped crystals missed measurements by more, nearly always falling short, and sometimes had the wrong sign.", "Doping only moves the Fermi level in the static crystal's bands, which is crude at 10²¹ per cm³. Phonon drag and polarons are left out, and whether the crystal can be so doped or so heated isn't calculated.", "The remaining notes are on the crystal's structure and ground state.", "In a wide-gap oxide of Ti, V, Nb, Ta, Mo or W, the gap in r²SCAN is typically 0 to 15% below the measured edge of absorption, by our tests."], "caution": "Some of these results are doubtful; see the notes after them.", "values": {"net_doping_per_cm3": [1e+18, 1e+19, 1e+20, 1e+21], "seebeck_coefficient_microvolt_per_K": {"300 K": [755, 557, 360, 178], "600 K": [834, 635, 437, 241], "900 K": [865, 666, 468, 270]}, "seebeck_coefficient_with_scattering_by_density_of_states_microvolt_per_K": {"300 K": [691, 493, 298, 130], "600 K": [811, 612, 415, 228], "900 K": [857, 659, 461, 266]}, "seebeck_coefficient_by_axis_microvolt_per_K": {"a": {"300 K": [763, 565, 368, 188], "600 K": [842, 643, 445, 249], "900 K": [869, 670, 472, 273]}, "b": {"300 K": [749, 550, 354, 164], "600 K": [811, 613, 415, null], "900 K": [null, null, null, null]}, "c": {"300 K": [740, 541, 345, 160], "600 K": [817, 618, 420, 225], "900 K": [854, 655, 457, 260]}}, "conductivity_over_relaxation_time_1e18_per_ohm_m_s": {"300 K": [0.005, 0.05, 0.49, 4.4], "600 K": [0.0039, 0.039, 0.38, 3.7], "900 K": [0.0034, 0.034, 0.34, 3.3]}, "conductivity_over_relaxation_time_by_axis_1e18_per_ohm_m_s": {"a": {"300 K": [0.0097, 0.097, 0.95, 8.6], "600 K": [0.008, 0.08, 0.79, 7.7], "900 K": [0.0072, 0.072, 0.72, 7.0]}, "b": {"300 K": [0.001, 0.01, 0.099, 0.88], "600 K": [0.00067, 0.0067, 0.066, null], "900 K": [null, null, null, null]}, "c": {"300 K": [0.0044, 0.044, 0.43, 3.6], "600 K": [0.0029, 0.029, 0.29, 2.7], "900 K": [0.0024, 0.024, 0.24, 2.3]}}, "fermi_level_below_the_valence_band_top_eV": {"300 K": [-0.16, -0.1, -0.04, 0.02], "600 K": [-0.39, -0.27, -0.15, -0.02], "900 K": [-0.63, -0.45, -0.27, -0.08]}, "conductivity_mass_in_electron_masses": {"300 K": [5.6, 5.6, 5.7, 6.4], "600 K": [7.3, 7.3, 7.3, 7.6], "900 K": [8.3, 8.3, 8.4, 8.6]}, "seebeck_mass_in_electron_masses": {"300 K": [7.6, 7.6, 7.6, 7.9], "600 K": [7.0, 7.0, 6.9, 6.8], "900 K": [5.9, 5.9, 5.9, 5.7]}, "highest_power_factor_over_relaxation_time_1e10_W_per_m_K2_s": {"300 K": 14, "600 K": 21, "900 K": 24}, "doping_at_that_power_factor_per_cm3": {"300 K": 1e+21, "600 K": 1e+21, "900 K": 1e+21}, "seebeck_coefficient_at_that_power_factor_microvolt_per_K": {"300 K": 178, "600 K": 241, "900 K": 270}, "gap_of_these_bands_eV": 4.43}, "structure": {"origin_choice": 2, "cell": {"a": 3.786, "b": 14.571, "c": 6.323}, "sites": [["Ba", "2a", 0.25, 0.25, 0.2118], ["Ti", "4e", 0.25, 0.538, 0.695], ["Ti", "4e", 0.25, 0.6284, 0.248], ["O", "2b", 0.25, 0.75, 0.1604], ["O", "4e", 0.25, 0.0104, 0.3485], ["O", "4e", 0.25, 0.0994, 0.7593], ["O", "4e", 0.25, 0.5956, 0.938], ["O", "4e", 0.25, 0.6511, 0.5431]], "relaxed_in": "r²SCAN", "starting_structure": "a calculated one from the Materials Project"}, "ground_state": {"method": "r²SCAN", "program": "dft", "energy_above_hull_meV_per_atom": 9, "magnetic_order": "none"}, "notes_on_the_results": {"notes": ["The holes are so heavy that they may hop rather than move in bands, which the calculation assumes.", "The bands are r²SCAN's, corrected by a fit to HSE06's own levels at 38 k-points. Near the edges the fit misses a point that is left out of it by about 2 meV, on average.", "The bands have a gap of 4.43 eV, against a gap of 3.23 eV in r²SCAN with spin–orbit coupling.", "The sums count the calculated bands' states within 1.2 eV of the band edges, with BoltzTraP2's limit on the Fermi function's argument (fd._FD_XMAX) set to 60. For the second set, our script finds the mean squared velocity at each energy in bins of 0.005 meV, on up to eight randomly shifted k-meshes.", "BoltzTraP2 interpolated the bands from 414 k-points that symmetry leaves distinct, and misses further points near the edges by about 1 meV. The crystal's lattice planes lie up to 14.6 Å apart, so each k-point near a band edge was put on a line of 16 across the zone, at right angles to those planes. As a check, the sums were repeated with lines of half as many, and with a Fourier series that is smoother from one line to the next, each time with other random shifts. That changes the given tables of Seebeck coefficients and conductivities by 5% or less, with a coefficient's size taken as at least 86 μV/K and at most 500. Any that it changes by over 5%, or doesn't give, is null, as is an axis's coefficient wherever its conductivity is. So is any mass or power factor that rests on one, or itself changes by over 10%, or whose best doping isn't settled.", "The highest power factor is sought among the dopings of 10¹⁷ to 10²¹ per cm³ that give the coefficient the carriers' own sign, and leave the Fermi level within 0.5 eV of the gap. At 300, 600 and 900 K it is still rising at one of those limits."]}, "run_times": {"this_property": ["r²SCAN+SOC single point with band energies, 10 runs (28 atoms, 24 k-points): from 24 s (bands at 8 k-points) to 4.6 min (bands at 55 k-points) on 16 vCPUs, summing to 20 min.", "Gaussian-process model of a hybrid's correction to the bands, 3 runs: 1 to 2 s each on 4 vCPUs (AMD EPYC), summing to 5 s.", "HSE06+SOC single point with band energies, 5 runs (28 atoms, 18 k-points, bands at 6 k-points, light settings): 1.7 to 2.2 min each on 32 vCPUs (AMD EPYC), summing to 10 min.", "BoltzTraP2, band interpolation and Boltzmann transport, 3 runs (28 atoms, 31 bands): from 25 s (230 irreducible k-points) to 35 s (414 irreducible k-points) on 4 vCPUs (AMD EPYC), summing to 93 s.", "Together these used 11 vCPU-hours."]}}